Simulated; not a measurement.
{"formula": "MgCd4Te5", "space_group": "I-4m2", "property": "self-trapping of a carrier as a small polaron", "of": {"carrier": "electron"}, "method": {"name": "r²SCAN+rVV10 supercell at one k-point, searched from several distortions in PBEsol, with the carrier's self-interaction avoided by taking its energy from an orbital of the distorted, neutral cell and its forces from a run with a twentieth of it", "program": "VASP 6.6.1, with our DFT code for the permittivities", "known_error": "In 34 cases in oxides and halides, of which only three were free holes, it agreed with measurement on whether a carrier traps itself."}, "notes": ["A starting distortion around a single atom was calculated for Cd, and for no other element.", "Only a few of the crystal's bonds and sites were distorted, so a trap elsewhere isn't ruled out.", "The values leave out spin–orbit coupling.", "The remaining notes are on the crystal's structure and ground state.", "The gap in r²SCAN+rVV10 is typically 20 to 30% too narrow, by our tests.", "With spin–orbit coupling a gap in r²SCAN+rVV10 is usually too narrow, so it needn't be nearer the real one than the gap without."], "values": {"trapping_energy_eV": 0.0}, "structure": {"cell": {"a": 4.602, "c": 32.477}, "sites": [["Mg", "2a", 0, 0, 0], ["Cd", "4e", 0, 0, 0.1997], ["Cd", "4e", 0, 0, 0.4009], ["Te", "2c", 0, 0.5, 0.25], ["Te", "4f", 0, 0.5, 0.0484], ["Te", "4f", 0, 0.5, 0.6494]], "relaxed_in": "r²SCAN+rVV10", "starting_structure": "a calculated one, made by putting other elements into a structure from the Materials Project or the Crystallography Open Database and relaxing it with the learned potential PET-OMat"}, "ground_state": {"method": "r²SCAN+rVV10", "program": "our DFT code", "energy_above_hull_meV_per_atom": 1, "magnetic_order": "none"}, "notes_on_the_results": {"notes": ["The supercell has 50 atoms, and its images lie 10.3 Å apart. In that cell, at one mean-value k-point, away from Γ, VASP relaxed two starting distortions with PBEsol, in which none bound the electron, and then the likeliest of them with r²SCAN+rVV10. In r²SCAN+rVV10, at that k-point, the undistorted cell's lowest empty orbital is 55% on Te and 44% on Cd, counting only what lies within spheres about the atoms, which would miss much of it if it is s-like.", "No self-trapped electron was found. From the likeliest starting structure it spread too far to count as localised in both functionals, even when the forces that it exerts on the atoms were artificially increased. So the trapping energy is given as 0. A large polaron, wider than the cell, isn't ruled out."]}, "run_times": {"this_property": ["Our DFT code, r²SCAN single point, 2 runs (10 atoms): 7 s (25 k-points) and 15 s (128 k-points) on 4 vCPUs (Intel Xeon Platinum 8488C).", "Our DFT code, r²SCAN single point with band energies, 2 runs (10 atoms, 25 k-points): 10 s (bands at 3 k-points) and 24 s (bands at 49 k-points) on 4 vCPUs.", "Our DFT code, r²SCAN DFPT Γ-point phonons, permittivity and Born charges with their ground state (10 atoms, 49 k-points, 200-point k-mesh for the density and further k-points of its own for the field's response): 3.2 min on 4 vCPUs (AMD EPYC 9R45).", "pydefect, finite-size charge corrections: 2 s on 4 vCPUs (Intel Xeon)."]}}